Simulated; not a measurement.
{"formula": "Nb2Pt3S8", "space_group": "Pbam", "property": "dielectric response", "method": {"name": "r²SCAN perturbation theory, at 0 K", "program": "dft", "known_error": "In our tests against measurements, in r²SCAN, electronic permittivities over 5, in transition metals' compounds, were typically 16% too high (12 crystals), and static ones under 20 in those compounds were 13% off (10, mostly measured at room temperature)."}, "notes": ["In our tests on crystals that have gaps under 1.5 eV and no Pb or Bi, the electronic permittivity was up to 40% off.", "The indices and the reflectance, at normal incidence, hold well below the gap and above the vibrations, and the polarisability is by Clausius and Mossotti's relation. A single permittivity is a mean over directions, and the single index and the reflectance follow from the mean electronic permittivity. The principal indices are listed lowest first, and the birefringence is their spread.", "Tensors have x along a and y in the plane of a and b, and a Born tensor is that of the atom at its site's listed position, with a row for each direction of the field. An element's sites are numbered in the structure's order.", "The listed frequencies are harmonic, at Γ and transverse, with each degenerate set given once. Stability away from Γ wasn't calculated.", "The values leave out spin–orbit coupling."], "caution": "Some of these results are doubtful; see the notes after them.", "values": {"static_permittivity": 13.7, "electronic_permittivity": 11.5, "ionic_permittivity": 2.19, "refractive_index": 3.39, "principal_refractive_indices": [3.192, 3.235, 3.708], "birefringence": 0.516, "reflectance_below_the_gap": 0.296, "electronic_polarisability_Å3_per_formula_unit": 49.8, "static_permittivity_tensor": [[11.6, 0, 0], [0, 11.0, 0], [0, 0, 18.5]], "electronic_permittivity_tensor": [[10.5, 0, 0], [0, 10.2, 0], [0, 0, 13.8]], "born_charges_e": [{"site": "Pt1", "mean": -1.53, "tensor": [[-2.02, -0.07, 0], [-0.98, -0.4, 0], [0, 0, -2.17]]}, {"site": "Pt2", "mean": -0.15, "tensor": [[-0.46, 0.23, 0], [-0.19, -0.42, 0], [0, 0, 0.43]]}, {"site": "Nb", "mean": 3.3, "tensor": [[2.37, -1.41, 0], [-1.16, 2.47, 0], [0, 0, 5.04]]}, {"site": "S1", "mean": -0.54, "tensor": [[-0.41, -0.32, 0], [-0.28, -0.51, 0], [0, 0, -0.71]]}, {"site": "S2", "mean": -0.95, "tensor": [[-0.21, 0.3, 0], [0.62, -1.15, 0], [0, 0, -1.49]]}, {"site": "S3", "mean": -0.54, "tensor": [[-0.53, 0.22, 0], [-0.04, 0.02, 0], [0, 0, -1.1]]}, {"site": "S4", "mean": -0.35, "tensor": [[0.25, 0.23, 0], [-0.03, -0.21, 0], [0, 0, -1.08]]}], "infrared_active_frequencies_cm-1": [52, 62, 65, 75, 76, 115, 115, 123, 138, 151, 188, 189, 247, 249, 254, 293, 294, 308, 312, 315, 321, 325, 327, 330, 341, 345, 384, 384, 398, 401, 402, 403], "permittivity_that_each_adds": [0.0, 0.55, 0.02, 0.0, 0.14, 0.59, 0.05, 0.01, 0.01, 0.01, 0.08, 0.1, 0.0, 0.02, 0.01, 0.01, 0.01, 0.06, 0.0, 0.0, 0.08, 0.33, 0.02, 0.0, 0.0, 0.0, 0.0, 0.01, 0.01, 0.02, 0.01, 0.02], "other_optical_frequencies_cm-1": [25, 34, 40, 41, 54, 60, 73, 87, 106, 107, 113, 126, 127, 184, 187, 235, 238, 247, 248, 250, 293, 296, 311, 312, 312, 313, 313, 317, 318, 320, 320, 322, 327, 336, 342, 344, 344, 384, 385, 400, 401, 404, 407], "highest_polar_longitudinal_frequency_cm-1": 405}, "structure": {"cell": {"a": 10.62, "b": 14.566, "c": 3.471}, "sites": [["Pt", "2a", 0, 0, 0], ["Pt", "4g", 0.1421, 0.2741, 0], ["Nb", "4h", 0.197, 0.8761, 0.5], ["S", "4g", 0.0301, 0.8419, 0], ["S", "4g", 0.2201, 0.999, 0], ["S", "4h", 0.0716, 0.371, 0.5], ["S", "4h", 0.2362, 0.7098, 0.5]], "relaxed_in": "r²SCAN", "starting_structure": "a guess, made by putting other elements into another crystal's structure, and relaxing or resizing it with learned potentials"}, "ground_state": {"method": "r²SCAN", "program": "dft", "energy_above_hull_meV_per_atom": 0, "magnetic_order": "none"}, "notes_on_the_results": {"notes": ["The k-mesh may be coarse for the vibrations. It wasn't refined further, since a small error in their forces would change the static permittivity by under 4%.", "The least direct gap is only 0.80 eV in r²SCAN, whose gaps are usually too narrow, so the electronic permittivity and the figures that grow with it may be too large. In our tests r²SCAN's ε∞ was 7% above measurement in GaAs, but 29% in Cu₂O, whose band edge has d states.", "Of the 2.19 that the ions add to the mean permittivity, 0.59 comes from the vibration at 115 cm⁻¹ (kinetic energy 40% Nb, 34% S and 26% Pt), 0.55 from that at 62 cm⁻¹ (93% Pt) and 0.33 from that at 325 cm⁻¹ (59% S and 40% Nb). The polar vibrations' mean frequency, weighted by what each adds and taken over inverse squares, is 97 cm⁻¹.", "The lowest optical vibration's kinetic energy is 49% Pt, 29% S and 22% Nb, and the highest one's 96% S.", "The structure's symmetry forbids piezoelectricity.", "The remaining notes are on the crystal's structure and ground state.", "At its size, the gap in r²SCAN is typically 20 to 40% too narrow, by our tests, and can be under half the real one."]}, "run_times": {"this_property": ["r²SCAN DFPT Γ-point phonons, permittivity and Born charges with their ground state (26 atoms, 60 k-points, 300-point k-mesh for the density and further k-points of its own for the field's response): 15 min on 16 vCPUs (Intel Xeon)."]}}